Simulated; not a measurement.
{"material": "amorphous Al₆₄Hf₃₆ oxynitride with 31% N", "family": "amorphous high-κ oxides", "design": {"base": "Al", "second": "Hf", "second_percent": 36, "third": null, "third_percent": 0, "fourth": null, "fourth_percent": 0, "nitrogen": 31}, "nominal_atomic_percent": {"Al": 26.07, "Hf": 14.67, "N": 18.37, "O": 40.89}, "method": "One cell of this glass, which learned potentials quenched from the melt and DFT then relaxed. One cell's values scatter about the glass's. Springs kept the hot anions from pairing. So fast a quench leaves more disorder than a real glass has, and the composition may really crystallise or unmix. VASP then calculated the cells in r²SCAN+rVV10 at one k-point, without spin. A cell counts as relaxed if no force is over 0.15 eV/Å. A learned potential proposes how the ions follow a strain or a field, and directions in which it slides are pinned. That can leave one cell's modulus a fifth too high. The moduli are Voigt's averages, an upper bound. Neighbours are counted within 1.32 times the cation's usual distance to its three nearest anions, and their means are over the cations. The mean bond length averages each kind of bond's median. The formation energy is from the elements' crystals and molecules, whose runs had their own cutoff and k-meshes, with no correction. The electrons' responses are plain r²SCAN's. The spectrum is of independent electrons on a finer mesh, with the empty bands raised by HSE06's shift. Tauc's line is fitted where α is 30,000 to 200,000 per cm, and no gap is given where it ends well below the cells' lowest transitions. The index is at 633 nm, from ε∞ in a finite field, with that spectrum's dispersion.", "check_against_measurements": {"summary": "Against measurements on dense films and bulk glasses of oxides and oxynitrides, this method's mean error, and its root-mean-square error in a change, were: density 1% low and 5% (45 cases); Young's modulus 18% low and 21% (29 cases); index 1% high and 3% (34 cases); dielectric constant κ 3% low and 37% (76 cases); Tauc gap 13% low and 23% (31 cases, and 1 with no value). Over amorphous materials of all sorts, they were 1% high and 2% for 50 bond lengths, and 1% high and 13% for 53 coordination numbers. No formation energy or thermal conductivity was compared.", "properties": {"density": {"bar": "met", "least_change_taken_as_resolved": "12%"}, "Young's modulus": {"bar": "missed, with an error in a change of 21% (23% among films), against a bar of 11% and 64% for predicting no change", "least_change_taken_as_resolved": "26%"}, "refractive index": {"bar": "missed, with an error in a change of 4.1% among films, against a bar of 3.5% and 19% for predicting no change", "least_change_taken_as_resolved": "7%"}, "dielectric constant κ": {"bar": "missed, with an error in a change of 37% (45% among films), against a bar of 15% and 90% for predicting no change", "least_change_taken_as_resolved": "57%"}, "Tauc gap": {"bar": "missed, with an error in a change of 23%, against a bar of 9% and 39% for predicting no change", "least_change_taken_as_resolved": "26%"}, "mean bond length": {"bar": "missed, with an error in a change of 2.7% among films, against a bar of 2% and 22% for predicting no change", "least_change_taken_as_resolved": "4%"}, "mean coordination number": {"bar": "missed, with an error in a change of 13% (15% among films), against a bar of 10% and 69% for predicting no change", "least_change_taken_as_resolved": "17%"}}}, "atoms_in_the_cell": {"Al": 27, "Hf": 15, "N": 19, "O": 42}, "density_g_per_cm3": 5.878, "youngs_modulus_gpa": 157.4, "mean_coordination": 4.69, "mean_bond_length_angstrom": 1.954, "formation_energy_ev_per_atom": -2.731, "bulk_modulus_gpa": 137.678, "shear_modulus_gpa": 60.101, "failures": [], "structure_from_the_learned_potential": {"cubic_cell_side_angstrom": 10.725, "positions_angstrom": {"Al": [[9.082, 9.837, 7.001], [6.364, 10.56, 8.273], [6.352, 5.711, 0.717], [3.979, 7.149, 1.759], [5.931, 2.258, 4.957], [5.0, 10.236, 2.416], [3.275, 10.056, 5.2], [6.273, 9.563, 5.138], [10.057, 10.111, 1.916], [2.742, 4.683, 0.681], [7.453, 0.096, 0.458], [7.755, 4.373, 3.309], [8.213, 2.168, 6.852], [5.579, 8.545, 10.523], [1.248, 2.963, 9.508], [3.055, 2.84, 5.82], [0.307, 3.322, 6.761], [3.938, 6.402, 9.744], [3.968, 1.527, 10.551], [10.352, 7.858, 8.846], [6.854, 3.042, 10.375], [1.552, 5.672, 8.256], [9.813, 1.773, 10.254], [5.297, 2.534, 7.893], [9.959, 2.191, 2.44], [8.259, 0.418, 4.45], [8.571, 7.826, 0.567]], "Hf": [[2.353, 9.188, 10.437], [1.536, 0.039, 7.881], [9.31, 5.61, 6.393], [4.626, 2.754, 2.503], [0.442, 0.992, 5.009], [1.1, 4.377, 3.507], [4.273, 7.874, 7.324], [0.665, 7.47, 2.095], [0.819, 8.581, 5.027], [1.85, 0.605, 2.27], [6.042, 6.445, 4.156], [3.035, 6.332, 5.115], [9.664, 4.96, 0.781], [6.116, 5.042, 7.263], [8.721, 7.671, 4.038]], "N": [[6.547, 2.875, 6.552], [4.506, 5.761, 0.63], [2.834, 8.327, 5.713], [1.474, 1.973, 6.353], [1.817, 10.432, 4.113], [3.809, 0.864, 1.756], [0.867, 2.262, 3.296], [8.009, 5.642, 4.716], [9.359, 3.899, 2.486], [4.084, 8.262, 9.483], [6.77, 8.235, 3.93], [10.27, 8.849, 3.333], [5.074, 6.384, 5.945], [1.118, 8.966, 8.939], [1.065, 9.629, 1.365], [0.119, 10.125, 6.416], [8.039, 1.649, 10.427], [1.313, 6.671, 3.849], [6.375, 3.176, 3.464]], "O": [[4.163, 2.111, 4.599], [3.963, 3.351, 7.197], [9.193, 6.857, 2.016], [6.596, 0.615, 4.844], [4.774, 8.732, 1.42], [2.419, 7.46, 1.062], [1.249, 3.969, 8.091], [2.349, 5.597, 9.83], [5.21, 1.105, 8.872], [9.899, 7.434, 5.687], [4.693, 9.9, 4.164], [8.28, 9.602, 5.38], [6.898, 7.362, 0.195], [7.647, 4.605, 0.159], [10.478, 3.491, 10.392], [4.146, 6.638, 3.39], [10.702, 6.343, 7.951], [6.535, 0.082, 1.91], [2.798, 0.344, 9.834], [6.054, 3.724, 8.956], [10.527, 1.174, 1.062], [8.756, 9.562, 0.818], [0.031, 4.432, 5.385], [9.363, 3.42, 7.329], [2.752, 6.325, 7.237], [9.151, 1.599, 5.408], [9.221, 0.642, 3.023], [0.383, 1.465, 9.031], [3.025, 3.999, 2.33], [9.903, 7.052, 10.431], [6.729, 5.585, 2.397], [7.932, 0.494, 7.582], [5.798, 9.38, 6.942], [7.812, 5.814, 7.623], [5.317, 2.64, 0.547], [6.554, 9.864, 9.911], [8.969, 8.732, 8.301], [5.119, 6.221, 8.499], [2.693, 2.992, 10.513], [3.246, 10.657, 6.874], [2.58, 4.325, 4.935], [0.926, 5.238, 1.479]]}}, "structure_relaxed_by_dft": {"cubic_cell_side_angstrom": 10.706, "positions_angstrom": {"Al": [[9.059, 9.808, 6.979], [6.35, 10.538, 8.263], [6.34, 5.689, 0.708], [3.97, 7.133, 1.753], [5.921, 2.259, 4.951], [5.0, 10.205, 2.412], [3.271, 10.05, 5.182], [6.254, 9.553, 5.127], [10.038, 10.101, 1.908], [2.726, 4.686, 0.696], [7.446, 0.092, 0.461], [7.761, 4.377, 3.3], [8.195, 2.158, 6.859], [5.575, 8.521, 10.497], [1.256, 2.964, 9.495], [3.044, 2.84, 5.815], [0.295, 3.316, 6.759], [3.933, 6.378, 9.721], [3.966, 1.522, 10.541], [10.333, 7.832, 8.816], [6.847, 3.029, 10.362], [1.557, 5.655, 8.244], [9.808, 1.765, 10.23], [5.28, 2.536, 7.891], [9.938, 2.195, 2.416], [8.239, 0.424, 4.435], [8.557, 7.807, 0.555]], "Hf": [[2.343, 9.164, 10.419], [1.546, 0.052, 7.86], [9.297, 5.604, 6.384], [4.621, 2.754, 2.508], [0.426, 1.015, 4.99], [1.069, 4.377, 3.487], [4.262, 7.861, 7.306], [0.661, 7.468, 2.081], [0.818, 8.585, 5.024], [1.844, 0.613, 2.254], [6.017, 6.422, 4.141], [3.017, 6.308, 5.116], [9.648, 4.97, 0.752], [6.107, 5.031, 7.25], [8.701, 7.664, 4.03]], "N": [[6.533, 2.868, 6.55], [4.494, 5.734, 0.632], [2.831, 8.319, 5.716], [1.466, 1.972, 6.343], [1.806, 10.419, 4.105], [3.812, 0.846, 1.741], [0.861, 2.254, 3.283], [7.995, 5.648, 4.707], [9.38, 3.923, 2.492], [4.076, 8.237, 9.459], [6.74, 8.218, 3.93], [10.256, 8.844, 3.327], [5.059, 6.36, 5.937], [1.115, 8.944, 8.91], [1.07, 9.597, 1.378], [0.116, 10.116, 6.408], [8.038, 1.65, 10.431], [1.291, 6.647, 3.847], [6.369, 3.188, 3.462]], "O": [[4.152, 2.119, 4.588], [3.954, 3.36, 7.193], [9.184, 6.837, 2.003], [6.579, 0.621, 4.836], [4.772, 8.709, 1.41], [2.418, 7.445, 1.05], [1.25, 3.959, 8.076], [2.341, 5.585, 9.817], [5.195, 1.105, 8.873], [9.878, 7.429, 5.67], [4.683, 9.886, 4.153], [8.266, 9.585, 5.356], [6.888, 7.339, 0.193], [7.647, 4.587, 0.164], [10.471, 3.481, 10.382], [4.117, 6.629, 3.385], [10.692, 6.326, 7.924], [6.536, 0.082, 1.918], [2.794, 0.336, 9.811], [6.038, 3.719, 8.956], [10.532, 1.157, 1.055], [8.745, 9.539, 0.809], [0.007, 4.418, 5.381], [9.343, 3.403, 7.344], [2.751, 6.315, 7.228], [9.126, 1.603, 5.406], [9.202, 0.649, 3.011], [0.399, 1.461, 9.01], [3.019, 3.99, 2.338], [9.894, 7.024, 10.405], [6.728, 5.576, 2.386], [7.916, 0.481, 7.569], [5.786, 9.372, 6.931], [7.812, 5.786, 7.638], [5.315, 2.633, 0.556], [6.542, 9.847, 9.898], [8.942, 8.692, 8.273], [5.12, 6.208, 8.488], [2.695, 2.982, 10.507], [3.249, 10.684, 6.838], [2.543, 4.312, 4.939], [0.937, 5.233, 1.464]]}}, "run_times": ["melt and quench on the learned potential PET-MAD-S 1.6 (with VASP's single points, to correct its pressure), 6 runs (101 to 103 atoms): 4,886 to 5,240 s each on 4 vCPUs (AMD EPYC).", "r²SCAN+rVV10 relaxation in VASP, 6 runs (101 to 103 atoms): 230 to 739 s each on 16 vCPUs (AMD EPYC, Intel Xeon).", "r²SCAN response to a field in VASP, 4 runs (101 to 103 atoms): 1,031 to 1,558 s each on 16 vCPUs (AMD EPYC).", "r²SCAN+rVV10 force constants in VASP, 4 runs (101 to 103 atoms): 389 to 838 s each on 16 vCPUs (AMD EPYC, Intel Xeon).", "r²SCAN+rVV10 elastic constants in VASP, 6 runs (101 to 103 atoms): 599 to 1,232 s each on 16 vCPUs (AMD EPYC, Intel Xeon).", "HSE06 levels in VASP, 4 runs (101 to 103 atoms): 101 to 220 s each on 16 vCPUs (AMD EPYC, Intel Xeon).", "r²SCAN optical spectrum in VASP, 4 runs (101 to 103 atoms): 435 to 593 s each on 16 vCPUs (AMD EPYC, Intel Xeon)."]}